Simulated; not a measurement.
{"material": "amorphous Sn₆₇Si₂₅W₈ oxide", "nominal_atomic_percent": {"O": 67.53, "Si": 8.12, "Sn": 21.75, "W": 2.6}, "how_its_cells_were_made": "The learned potential PET-MAD-S 1.6 cooled 6 melts of about 101 atoms (starting temperature 3400 to 3800 K) at 76 to 83 K/ps, with its pressure corrected to DFT's, to 45% of their starting temperature, and then to 300 K in a few ps. VASP, in r²SCAN+rVV10 without spin, then relaxed each glass's atoms and volume at 0 K. Springs kept the hot anions from pairing. So fast a quench leaves more disorder than a real glass has, and the composition may really crystallise or unmix.", "cell": "Number 6 of 6. One cell's values scatter about the glass's.", "atoms_in_the_cell": {"O": 69, "Si": 8, "Sn": 22, "W": 3}, "structure": {"method": "A learned potential's quench, last relaxed in r²SCAN+rVV10 by our DFT code.", "cubic_cell_side_angstrom": 11.32, "positions_angstrom": {"O": [[3.4, 7.27, 5.05], [5.77, 6.07, 5.26], [8.58, 9.1, 5.2], [9.68, 8.35, 7.87], [4.34, 3.22, 9.43], [10.92, 1.31, 4.25], [1.27, 4.15, 6.56], [1.33, 5.7, 1.61], [2.79, 9.48, 6.66], [11.0, 3.34, 2.36], [1.73, 8.35, 2.05], [1.59, 1.0, 6.04], [11.01, 4.44, 10.07], [10.23, 10.5, 9.62], [4.94, 7.1, 2.91], [7.39, 3.47, 5.13], [7.12, 7.67, 8.18], [1.03, 5.18, 4.22], [8.05, 5.27, 9.11], [1.44, 10.99, 8.4], [6.9, 9.5, 3.32], [7.65, 9.01, 10.33], [2.1, 2.3, 3.89], [7.19, 0.18, 1.18], [0.78, 7.34, 11.06], [6.49, 6.8, 0.07], [9.74, 5.65, 1.04], [6.75, 2.45, 8.97], [1.07, 1.81, 10.9], [10.66, 9.59, 0.74], [9.44, 1.59, 10.86], [7.76, 6.59, 3.33], [8.36, 8.27, 1.28], [10.6, 5.8, 7.76], [5.69, 2.01, 0.11], [10.21, 9.85, 3.36], [3.49, 2.56, 1.35], [3.97, 3.81, 6.29], [0.71, 7.33, 5.77], [5.04, 9.74, 5.63], [3.77, 4.96, 3.75], [8.46, 6.16, 6.47], [5.12, 4.49, 0.51], [8.76, 2.03, 2.68], [2.43, 2.15, 8.28], [4.44, 0.43, 7.27], [1.58, 10.96, 3.73], [1.13, 8.02, 8.3], [5.92, 3.05, 2.59], [11.27, 1.87, 8.08], [3.29, 6.97, 0.32], [8.17, 0.56, 4.97], [3.69, 0.3, 10.14], [9.79, 6.85, 9.99], [5.97, 0.43, 3.74], [7.46, 10.53, 7.16], [5.19, 5.57, 8.76], [1.53, 10.84, 0.63], [7.64, 3.67, 11.16], [4.83, 9.33, 8.3], [5.84, 9.11, 1.01], [4.3, 11.19, 1.69], [10.9, 0.7, 1.79], [9.77, 5.13, 4.48], [11.11, 10.38, 6.38], [10.5, 7.36, 2.65], [6.43, 0.06, 9.73], [2.96, 6.46, 7.48], [1.98, 4.85, 9.26]], "Si": [[4.29, 10.15, 7.02], [4.53, 6.29, 4.27], [7.06, 8.3, 0.3], [1.84, 7.1, 1.05], [1.34, 1.08, 7.63], [5.06, 2.98, 1.24], [1.3, 1.04, 4.47], [10.36, 1.93, 2.71]], "Sn": [[10.96, 0.26, 11.11], [11.18, 5.36, 5.88], [2.86, 0.95, 0.42], [0.94, 3.05, 9.35], [4.88, 1.32, 9.0], [6.73, 9.67, 8.72], [9.2, 4.76, 10.7], [6.86, 10.3, 5.27], [8.74, 8.29, 3.34], [11.27, 9.68, 8.21], [7.61, 5.38, 4.82], [7.18, 2.07, 3.81], [2.52, 3.93, 4.92], [7.51, 1.5, 10.69], [6.18, 4.24, 9.78], [9.84, 10.82, 5.06], [11.01, 5.29, 2.7], [10.19, 7.67, 0.57], [4.9, 6.34, 1.15], [0.52, 6.31, 9.29], [0.64, 10.0, 2.26], [3.62, 4.54, 8.05]], "W": [[8.68, 6.87, 8.1], [5.95, 10.68, 2.09], [2.32, 7.72, 6.46]]}}, "density": {"method": "The volume that VASP's r²SCAN+rVV10 gave after the learned potential's quench.", "known_error": "It was 4% from the measured density (root mean square) in 45 oxide glasses and dense films.", "g_per_cm3": 5.14}, "thermal_conductivity": {"method": "Calculated by the harmonic theory of Allen and Feldman, in r²SCAN+rVV10 without spin, by our plane-wave PAW DFT code. That relaxed the cell's atoms again at its volume, to 0.003 eV/Å, and found its force constants by perturbation theory, at 500 eV and Γ. They were interpolated to 4×4×4 wavevectors, with the long-ranged forces of the Born charges. A mode's diffusivity sums its couplings to the others by the heat flux, and we gave that sum's delta function a Gaussian's standard deviation of 1.2 meV, which is four spacings of the lower half of the modes. The modes have Bose–Einstein statistics, and the structure is frozen at every temperature. Anharmonicity, the long free paths of sound waves, any electrons' heat and a film's interfaces are left out.", "known_error": "It usually reads low, and it failed its check on films. For about 55 bulk oxide glasses at room temperature, it gave a median 0.8 of the measured value, and 0.65 to 1.1 for eight in ten. About a quarter of those were measured as diffusivities, which we multiplied by our own heat capacities. For 19 oxide and nitride films the median was 0.8 too, but that range was 0.5 to 1.6, and it predicted the changes between one laboratory's films no better than assuming none. In–Zn and In–Ga–Zn oxides read 0.45 to 0.75, and no oxide of Hf or Zr could be checked. Other temperatures are nearly unchecked, and the cold values can be much lower still, as Si₃N₄'s was at 100 K.", "at_300_k_w_per_m_k": 0.522, "along_x_y_and_z_at_300_k_w_per_m_k": [0.469, 0.531, 0.566], "by_temperature_w_per_m_k": {"100 K": 0.311, "150 K": 0.397, "200 K": 0.454, "250 K": 0.493, "300 K": 0.522, "400 K": 0.559, "500 K": 0.58, "600 K": 0.594}}, "dielectric_response": {"method": "Perturbation theory in r²SCAN+rVV10 by our DFT code, on a shifted 2×2×2 mesh, with the ions' part from the harmonic modes at Γ. One soft mode can dominate that part in a cell.", "known_error": "These weren't themselves checked against measurements. In 356 oxide cells both constants were a median 2% above those of a method in VASP, whose static constant erred by about 25% against measured oxides. That one was 1.6 to 1.8 times too high for five of nine films with much La or Zr, and only 0.4 to 0.6 of the four highest measured constants, those of Nb₂O₅, SrTa₂O₆, LaLuO₃ and a bismuth borate.", "electronic_dielectric_constant": 3.44, "static_dielectric_constant": 9.96, "mean_born_charges_e": {"O": -1.87, "Si": 3.35, "Sn": 3.93, "W": 5.2}}, "run_times": ["r²SCAN+rVV10 relaxation, perturbation theory with a field and Allen–Feldman sums in our DFT code (102 atoms): 379 s on 16 vCPUs (AMD EPYC)."]}